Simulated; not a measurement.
{"formula": "Li3BiI6", "space_group": "C2", "property": "relaxed structure and formation energy", "method": {"name": "r²SCAN+rVV10", "program": "dft"}, "notes": ["The values with spin–orbit coupling rest on a further run, with no atom moved. All the others leave it out. In our tests on four compounds of Pb, formation energies lay 0.12 eV per atom below measured enthalpies on average without the coupling, and 0.03 below with it.", "The hull is built from a list of measured and predicted phases of these elements, in the same method. Most of those were relaxed by a learned potential and then loosely by DFT, which in a few left the potential's cell as it was.", "Without spin–orbit coupling, which lowers free atoms of Tl, Pb, Bi and Po, the cohesive energy is too high.", "A label such as Li1 counts that element's sites, in the structure's order.", "The formation energy is relative to bcc Li, rhombohedral Bi and solid I₂.", "Our list of phases has no other structure of this formula, so none was compared.", "Without spin–orbit coupling, the gap in r²SCAN+rVV10 of a compound of Pb, Bi or Po can be far wider than the real one, as it is in PbTe and Bi₂Te₃.", "With spin–orbit coupling a gap in r²SCAN+rVV10 is usually too narrow, so it needn't be nearer the real one than the gap without."], "structure": {"cell": {"a": 7.403, "b": 12.886, "c": 7.391, "beta": 109.22}, "sites": [["Li", "2a", 0, 0, 0], ["Li", "2a", 0, 0.3424, 0], ["Li", "2b", 0, 0.5187, 0.5], ["Bi", "2a", 0, 0.6691, 0], ["I", "4c", 0.2462, 0.5001, 0.2569], ["I", "4c", 0.2394, 0.1666, 0.2495], ["I", "4c", 0.2461, 0.3425, 0.7556]], "relaxed_in": "r²SCAN+rVV10", "before_relaxation": {"source": "a calculated one, made by putting other elements into a structure from the Materials Project or the Crystallography Open Database and relaxing it with the learned potential PET-OMat", "space_group": "C2", "cell": {"a": 7.589, "b": 13.139, "c": 7.594, "beta": 109.46}, "sites": [["Li", "2a", 0, 0, 0], ["Li", "2a", 0, 0.3527, 0], ["Li", "2b", 0, 0.5357, 0.5], ["Bi", "2a", 0, 0.6739, 0], ["I", "4c", 0.2359, 0.5051, 0.2582], ["I", "4c", 0.2377, 0.1664, 0.2383], ["I", "4c", 0.2471, 0.3465, 0.7701]]}}, "values": {"formation_energy_eV_per_atom": -1.022, "energy_above_hull_meV_per_atom": 8, "cohesive_energy_eV_per_atom": 2.64, "band_gap_eV": 2.91, "gap_is_direct": false, "least_direct_gap_eV": 3.06, "density_g_per_cm3": 4.94, "volume_Å3_per_atom": 33.29, "magnetic_order": "none", "formation_energy_with_spin_orbit_eV_per_atom": -0.98, "band_gap_with_spin_orbit_eV": 2.02, "least_direct_gap_with_spin_orbit_eV": 2.11, "dimensions_of_bonding": 3, "is_polar": true, "nearest_neighbours_Å": {"Li–I": 2.9, "Bi–I": 3.06}, "neighbours": {"Li1, Li2 and Li3": "6 I at 2.90 to 3.13 Å [LiI₆ octahedron, angles 86 to 98°]", "Bi": "6 I (2 at 3.06, 2 at 3.08 and 2 at 3.09 Å) [BiI₆ octahedron]", "I1, I2 and I3": "3 Li at 2.90 to 3.13 Å and 1 Bi at 3.06 to 3.09 Å"}, "lowest_mixture_of_other_formulas": [{"formula": "LiBiI4", "space_group": "P2/c", "share_of_atoms": 0.6, "formation_energy_eV_per_atom": -0.807, "structure_is_from": "our own calculations"}, {"formula": "LiI", "space_group": "Fm-3m", "share_of_atoms": 0.4, "formation_energy_eV_per_atom": -1.365, "structure_is_from": "the Materials Project"}], "energy_above_that_mixture_meV_per_atom": 8}, "notes_on_the_results": {"notes": ["DFT reaches this structure both by itself and after a learned potential has taken the relaxation's first steps. No distortion of lower symmetry was looked for, except any that an order of spins or orbitals brings, so the crystal may be unstable against one.", "Through their 6 I, Li1 and Li2 each share edges with 5 Li and 3 Bi, and corners with 2 Li (Li–I–Li 173 to 175°). Through its 6 I, Li3 shares edges with 4 Li and 2 Bi, and corners with 4 Li (Li–I–Li 173 to 175°) and 2 Bi. Through its 6 I, Bi shares edges with 8 Li, and corners with 2 Li.", "No moments survive from a start with parallel spins.", "The band gap is indirect, from a point near k = (0.21, 0.17, 0.14) to the zone-boundary point k = (0.5, 0.5, −0.5). The least direct gap lies at a point near k = (0.22, 0, 0.26). Here k is in the reciprocal axes of the conventional cell."], "on_the_method": {"known_error": "On compounds with a large volume per atom in our tests, it missed measured formation enthalpies by 0.06 eV per atom and volumes by 1.7% on average. Its competing phases and elements may have used any of our builds. Put on one zero, their energies agreed within 0.13 meV per atom in nine of ten, but about one magnetic run in fifty ended in another state."}}, "run_times": {"relaxation_and_ground_state": ["The learned potential PET-MAD, first guess at the structure, which DFT may not use (10 atoms): 11 s on 4 vCPUs (AMD EPYC).", "r²SCAN+rVV10 single point, 3 runs (10 atoms, 3×3×3 k-mesh): from 11 s to 24 s (spin-polarised) on 4 vCPUs (Intel Xeon), summing to 59 s.", "r²SCAN+rVV10 single point (10 atoms, 5×5×5 k-mesh): 15 s on 16 vCPUs (Intel Xeon).", "r²SCAN+rVV10 relaxation, 2 runs (10 atoms, 3×3×3 k-mesh): 8 s (5 steps) and 17 s (6 steps) on 16 vCPUs (Intel Xeon).", "r²SCAN+rVV10 single point with band energies, 2 runs (10 atoms, 3×3×3 k-mesh): 13 s (bands at 54 k-points) and 15 s (bands at 78 k-points) on 16 vCPUs (Intel Xeon).", "r²SCAN+rVV10 single point with band energies (10 atoms, 3×3×3 k-mesh, bands at 34 k-points): 23 s on 4 vCPUs (Intel Xeon).", "r²SCAN+rVV10+SOC single point with band energies, 2 runs (10 atoms, 3×3×3 k-mesh): 11 s (with a search for the band edges over many further k-points) and 17 s (bands at 13 k-points) on 16 vCPUs.", "Together these used 32 vCPU-minutes."]}}